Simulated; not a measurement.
{"formula": "In", "space_group": "I4/mmm", "property": "vacancy", "of": {"defect": "In vacancy", "charge": 0}, "method": {"name": "r²SCAN supercell, relaxed in a fixed cell", "program": "dft", "known_error": "In 25 pure metals the vacancy's energy was 0.3 eV from the measured one on average and up to 1.1 eV off; no alloy or metallic compound was checked, and of magnetic compounds only two oxides, whose O vacancies were 0.3 and 0.9 eV too high."}, "notes": ["It is in a supercell of 48 atoms that repeats every 9.3 Å.", "Its cell was run without spin, so no moment was looked for."], "values": {"formation_energy_with_its_atom_put_in_its_element_eV": 0.12, "the_same_with_no_atom_moved_eV": 0.27, "element_as": "tetragonal In (space group I4/mmm)", "change_of_net_moment_muB": null}, "measured": ["The measured formation enthalpy of a vacancy is 0.55 eV, by positron annihilation (quoted from Kraftmakher's compilation).", "Measured on In (I4/mmm): vacancy formation energy 13.1 kcal/mol.", "Measured on In (I4/mmm): vacancy formation energy 0.48 eV (positron angular correlation)."], "structure": {"cell": {"a": 3.286, "c": 4.871}, "sites": [["In", "2a", 0, 0, 0]], "relaxed_in": "r²SCAN", "starting_structure": "a measured one from the Crystallography Open Database"}, "ground_state": {"method": "r²SCAN", "program": "dft", "energy_above_hull_meV_per_atom": 0, "magnetic_order": "none"}, "notes_on_the_results": {"notes": ["Relaxing moves the nearest atoms: 12 In by 0.10 Å inwards on average.", "A learned potential (PET-OMat) gave DFT its first guess, and found no other low minimum by pushing the atoms around this vacancy."]}, "run_times": {"this_property": ["The learned potential PET-OMat, relaxations of a supercell with a vacancy (47 atoms, 1 defect position): 27 s on 16 vCPUs (AMD EPYC).", "r²SCAN relaxation in a fixed cell, 2 runs (18 k-points, 3 steps): 49 s (47 atoms) and 68 s (48 atoms) on 16 vCPUs (AMD EPYC).", "r²SCAN single point, 2 runs (1 atom): 1 s (864 k-points) and 15 s (6,144 k-points) on 4 vCPUs (AMD EPYC).", "r²SCAN single point, 2 runs (47 atoms): 16 s (18 k-points) and 69 s (128 k-points) on 16 vCPUs (AMD EPYC).", "Together these used 62 vCPU-minutes.", "Its runs, timed or not, include those on the perfect crystal, but not any shared ones behind its element's energy."]}}